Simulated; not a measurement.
{"formula": "Sr2Ag5In4", "space_group": "Fmmm", "property": "Bader charges", "method": {"name": "r²SCAN, with Bader's analysis of the density", "program": "our DFT code", "known_error": "In our tests on over 100 crystals, our DFT code's and VASP's mean charges of an element differed by 0.01 e in the median, and by about 0.3 e at most, in perchlorates, where our DFT code's match a calculation with all the electrons."}, "notes": ["Sites are numbered by element in the order of the structure's list, and are given only where an element's atoms differ by 0.05 e or more.", "A Bader charge is not an oxidation state: in a salt it's usually smaller, and in an alloy it also counts how the atoms share the space.", "Our own script averages the atoms' charges, and gives any maximum of the density on a bond between two like atoms of a non-metal or metalloid to those atoms.", "Electrons between the atoms, as in an electride, count as an atom's unless the density has a maximum there."], "values": {"mean_charges_e": {"Sr": 1.4, "Ag": -0.48, "In": -0.09}, "charges_of_unlike_sites_e": {"Ag1": -0.35, "Ag2": -0.4, "Ag3": -0.64}, "mean_basin_volumes_Å3": {"Sr": 21.8, "Ag": 25.5, "In": 26.1}}, "structure": {"cell": {"a": 5.949, "b": 10.386, "c": 17.831}, "sites": [["Sr", "8i", 0, 0, 0.3487], ["Ag", "4a", 0, 0, 0], ["Ag", "8e", 0.25, 0.25, 0], ["Ag", "8f", 0.25, 0.25, 0.25], ["In", "16m", 0, 0.1594, 0.1271]], "relaxed_in": "r²SCAN", "starting_structure": "a calculated one from the Alexandria database"}, "ground_state": {"method": "r²SCAN", "program": "our DFT code", "energy_above_hull_meV_per_atom": 71, "magnetic_order": "none"}, "run_times": {"this_property": ["Our DFT code, r²SCAN single point with Bader charges (11 atoms, 375 k-points): 13 s on 16 vCPUs (AMD EPYC)."]}}